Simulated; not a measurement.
{"material": "InP₃ on diamond(001)", "family": "contacts to diamond", "design": {"semiconductor": "diamond", "face": "(001)", "contact": "InP3", "termination": null}, "name": "InP₃ on diamond(001)", "semiconductor": "diamond", "semiconductor_face": "(001)", "contact": "InP3", "contact_structure": "relaxed from COD 1536650", "contact_space_group": "R-3m", "spin": "none, so any magnetic order is left out", "terminating_element": null, "segregated_element": null, "method": "Periodic cells of alternating semiconductor and contact, each with two interfaces and its own orientation of the contact, which takes the strain. The learned potential PET-MAD chose each cell's endings and arrangement. Our DFT code then relaxed all but the semiconductor's middle in r²SCAN (PAW, 480 eV). A barrier joins r²SCAN's Fermi level to the bulk's HSE06 band edges through the electrostatic potential in that middle, with spin–orbit coupling in the valence edge. It and the interface energy are means of the cell's two interfaces. The interface energy is against the bulk semiconductor and the strained contact, whose strain energy is the learned potential's, at the chemical potentials given, which are in the middle of any range that is left free, and against the pure element for any added atoms. That with no reservoir has each cell at the potentials that favour it least, of those that the two crystals allow. A relaxation has settled once its forces are under 0.12 eV/Å and the next step promises under 0.03 eV, or once they are under 0.35 eV/Å and two steps have gained under 0.03 eV.", "check_against_measurements": {"summary": "This method failed its comparison with measurements on such contacts. Against published hole barriers of 38 contacts on bare or terminated diamond, it was 0.62 eV off (root mean square), and 0.31 eV too high on average. The difference between two contacts or terminations was 0.66 eV off, which ties with the 0.67 eV of predicting none. Compounds and interface energies are unchecked. That comparison came before terminated faces were made to keep their order, and a rerun of most of those cases was no better. The calculated gap is 5.30 eV, against a measured 5.47 (as quoted by Baumann and Nemanich, Journal of Applied Physics 83, 2072, 1998). So these values are this method's, and aren't known to be a real contact's.", "properties": {}}, "notes": ["every interface is clean and at 0 K; the search lets the outer 3 to 4 Å of each crystal mix, which for a reactive metal can take up most or all of the contact, as that may be only 11 Å thick", "the search is short and can miss the lowest arrangement, and the barriers have no image lowering or band bending", "the k-mesh is shifted to leave out the zone's centre, so states at a band's very edge aren't sampled; a negative barrier means that the Fermi level lies in the band, and its size is rough", "VASP supplied the band edges' small steps from the k-mesh to the true extrema, and the spin–orbit shift"], "electron_barrier_eV": 3.79, "hole_barrier_eV": 1.51, "hse06_band_gap_eV": 5.3, "interface_energy_J_per_m2": 3.34, "interface_energy_with_no_reservoir_J_per_m2": 3.39, "values_are": "means over the cells", "cells_without_a_result": 0, "barrier_standard_error_eV": 0.43, "barrier_standard_error_is": "from these cells' scatter", "chemical_potentials_against_the_elements_eV": {"C": 0.0, "In": -0.29, "P": -0.1}, "cells": [{"contact_face": "(11-20)", "contact_strains_percent": [4.1, -2.1], "area_angstrom2": 44.4, "formula": "C126In6P24", "electron_barrier_eV": 3.19, "hole_barrier_eV": 2.11, "interface_energy_J_per_m2": 3.3, "k_mesh": [6, 4, 1], "largest_force_eV_per_angstrom": 0.141, "relaxation_settled": true, "thickest_mixed_layer_angstrom": 0.0, "contact_atoms": 30, "contact_atoms_over_3.6_angstrom_from_the_semiconductors": 18, "structure_from_the_learned_potential": {"lattice_angstrom": [[-5.035, -2.518, 0.0], [2.518, -7.553, 0.0], [-1.349, 1.899, 29.939]], "species": ["P", "In", "In", "P", "P", "P", "P", "P", "P", "C", "C", "C", "C", "C", "C", "C", "C", "C", "C", "C", "C", "C", "C", "C", "C", "C", "C", "C", "C", "C", "C", "C", "C", "C", "C", "C", "C", "C", "C", "C", "C", "C", "C", "C", "C", "C", "C", "C", "C", "C", "C", "C", "C", "C", "C", "C", "C", "C", "C", "C", "C", "C", "C", "C", "C", "C", "C", "C", "C", "C", "C", "C", "C", "C", "C", "C", "C", "C", "C", "C", "C", "C", "C", "C", "C", "C", "C", "C", "C", "C", "C", "C", "C", "C", "C", "C", "C", "C", "C", "C", "C", "C", "C", "C", "C", "C", "C", "C", "C", "C", "C", "C", "C", "C", "C", "C", "C", "C", "C", "C", "C", "C", "C", "C", "C", "C", "C", "C", "C", "C", "C", "C", "C", "C", "C", "P", "P", "P", "P", "P", "P", "In", "In", "P", "P", "P", "P", "P", "In", "P", "In", "P", "P", "P", "P", "P"], "cartesian_positions_angstrom": [[-1.259, -9.031, -12.457], [1.073, -7.639, -11.825], [-2.452, -5.136, -11.762], [0.026, -3.878, -11.787], [1.189, -5.996, -9.298], [-1.201, -1.54, -9.281], [-1.263, -8.805, -9.299], [-3.908, -4.132, -9.283], [-1.11, -5.947, -9.268], [1.263, -7.548, -8.098], [-3.78, -2.637, -8.071], [-1.254, -7.439, -8.06], [-1.256, -2.893, -7.938], [1.257, -4.658, -7.937], [-3.782, -5.401, -7.934], [-1.25, -4.674, -7.93], [0.011, -7.53, -7.191], [-0.008, -0.021, -7.192], [-2.532, -2.608, -7.141], [-2.503, -7.465, -7.139], [-2.517, -5.037, -7.088], [-0.008, -2.625, -7.076], [0.01, -4.926, -7.073], [-2.514, -8.8, -6.287], [-2.523, -1.272, -6.288], [0.022, -6.268, -6.261], [-0.02, -1.284, -6.262], [-2.462, -6.276, -6.189], [-2.574, -3.797, -6.19], [0.0, -3.775, -6.117], [-1.26, -8.812, -5.38], [1.273, -6.287, -5.37], [-1.273, -1.266, -5.37], [-1.23, -6.288, -5.332], [-3.807, -3.782, -5.331], [-3.757, -6.287, -5.296], [-1.278, -3.782, -5.297], [1.259, -7.552, -4.47], [-3.788, -2.514, -4.46], [-1.247, -7.556, -4.461], [1.272, -5.037, -4.446], [-1.272, -2.516, -4.445], [-3.779, -5.034, -4.431], [-1.256, -5.037, -4.432], [-2.518, -5.036, -3.561], [-2.518, -2.518, -3.561], [0.0, -7.553, -3.561], [0.0, -5.036, -3.561], [0.0, -2.518, -3.561], [0.0, 0.0, -3.561], [-2.518, -7.553, -3.561], [-2.518, -3.777, -2.67], [-2.518, -1.259, -2.67], [0.0, -6.294, -2.67], [0.0, -3.777, -2.67], [0.0, -1.259, -2.67], [-2.518, -8.812, -2.67], [-2.518, -6.294, -2.67], [-1.259, -6.294, -1.78], [-1.259, -3.777, -1.78], [-1.259, -1.259, -1.78], [1.259, -6.294, -1.78], [1.259, -3.777, -1.78], [-3.777, -3.777, -1.78], [-1.259, -8.812, -1.78], [-1.259, -5.036, -0.89], [-1.259, -2.518, -0.89], [1.259, -7.553, -0.89], [1.259, -5.036, -0.89], [-3.777, -5.036, -0.89], [-3.777, -2.518, -0.89], [-1.259, -7.553, -0.89], [0.0, -7.553, 0.0], [0.0, -5.036, 0.0], [0.0, -2.518, 0.0], [0.0, 0.0, 0.0], [-2.518, -7.553, 0.0], [-2.518, -5.036, 0.0], [-2.518, -2.518, 0.0], [0.0, -6.294, 0.89], [0.0, -3.777, 0.89], [0.0, -1.259, 0.89], [-2.518, -8.812, 0.89], [-2.518, -6.294, 0.89], [-2.518, -3.777, 0.89], [-2.518, -1.259, 0.89], [-1.259, -1.259, 1.78], [1.259, -6.294, 1.78], [1.259, -3.777, 1.78], [-3.777, -3.777, 1.78], [-1.259, -8.812, 1.78], [-1.259, -6.294, 1.78], [-1.259, -3.777, 1.78], [1.259, -7.553, 2.67], [1.259, -5.036, 2.67], [-3.777, -5.036, 2.67], [-3.777, -2.518, 2.67], [-1.259, -7.553, 2.67], [-1.259, -5.036, 2.67], [-1.259, -2.518, 2.67], [0.0, -2.518, 3.561], [0.0, 0.0, 3.561], [-2.518, -7.553, 3.561], [-2.518, -5.036, 3.561], [-2.518, -2.518, 3.561], [0.0, -7.553, 3.561], [0.0, -5.036, 3.561], [-0.02, -8.816, 4.41], [0.016, -1.252, 4.414], [-2.544, -8.818, 4.445], [-2.494, -3.772, 4.442], [0.009, -3.77, 4.477], [-0.01, -6.301, 4.477], [-2.518, -6.296, 4.485], [-1.264, -1.259, 5.231], [-3.72, -3.761, 5.307], [-1.316, -8.83, 5.306], [1.241, -6.318, 5.375], [-1.243, -3.75, 5.368], [-3.771, -6.284, 5.399], [-1.265, -6.309, 5.397], [-1.256, -2.406, 6.181], [1.244, -7.66, 6.188], [-3.774, -2.518, 6.204], [-3.76, -4.951, 6.258], [-1.276, -7.644, 6.258], [1.248, -5.057, 6.309], [-1.252, -5.01, 6.297], [-0.007, -2.134, 7.037], [-0.008, -0.378, 7.038], [-2.506, -2.149, 7.048], [-0.005, -7.935, 7.051], [-2.514, -4.896, 7.182], [-2.529, -7.698, 7.198], [-0.001, -5.026, 7.198], [-2.391, -6.283, 8.378], [-2.335, -3.385, 8.423], [0.021, -6.554, 8.388], [-2.675, -9.208, 8.396], [-0.1, -3.447, 8.409], [-1.273, -1.424, 10.392], [-3.744, -2.28, 10.708], [-0.104, -5.282, 10.821], [-2.538, -6.464, 10.6], [-0.611, -2.808, 11.92], [-3.503, -4.883, 11.795], [-2.287, -8.656, 12.887], [0.681, -6.87, 12.746], [-1.346, -1.745, 14.405], [-3.989, -2.316, 14.489], [-2.626, -6.157, 14.034], [-0.04, -5.622, 14.416], [0.568, -7.098, 15.981], [-2.39, -9.043, 16.333], [-3.549, -5.472, 16.418], [-0.71, -3.308, 16.551]]}, "structure_relaxed_in_r2scan": {"lattice_angstrom": [[-5.035, -2.518, 0.0], [2.518, -7.553, 0.0], [-1.297, 2.466, 29.581]], "species": ["P", "In", "In", "P", "P", "P", "P", "P", "P", "C", "C", "C", "C", "C", "C", "C", "C", "C", "C", "C", "C", "C", "C", "C", "C", "C", "C", "C", "C", "C", "C", "C", "C", "C", "C", "C", "C", "C", "C", "C", "C", "C", "C", "C", "C", "C", "C", "C", "C", "C", "C", "C", "C", "C", "C", "C", "C", "C", "C", "C", "C", "C", "C", "C", "C", "C", "C", "C", "C", "C", "C", "C", "C", "C", "C", "C", "C", "C", "C", "C", "C", "C", "C", "C", "C", "C", "C", "C", "C", "C", "C", "C", "C", "C", "C", "C", "C", "C", "C", "C", "C", "C", "C", "C", "C", "C", "C", "C", "C", "C", "C", "C", "C", "C", "C", "C", "C", "C", "C", "C", "C", "C", "C", "C", "C", "C", "C", "C", "C", "C", "C", "C", "C", "C", "C", "P", "P", "P", "P", "P", "P", "In", "In", "P", "P", "P", "P", "P", "In", "P", "In", "P", "P", "P", "P", "P"], "cartesian_positions_angstrom": [[-1.209, -8.985, -11.638], [1.168, -7.746, -11.689], [-2.394, -4.978, -11.593], [0.198, -4.056, -11.308], [1.143, -5.938, -9.39], [-1.246, -1.484, -9.298], [-1.197, -8.805, -9.265], [-3.922, -4.159, -9.273], [-1.088, -5.931, -9.273], [1.26, -7.54, -8.086], [-3.784, -2.653, -8.074], [-1.253, -7.423, -8.059], [-1.266, -2.902, -7.942], [1.251, -4.645, -7.944], [-3.781, -5.411, -7.922], [-1.246, -4.67, -7.925], [0.013, -7.525, -7.189], [-0.011, -0.02, -7.198], [-2.538, -2.604, -7.147], [-2.504, -7.47, -7.152], [-2.514, -5.037, -7.089], [-0.015, -2.625, -7.081], [0.012, -4.929, -7.073], [-2.515, -8.796, -6.294], [-2.521, -1.271, -6.287], [0.023, -6.269, -6.26], [-0.022, -1.287, -6.27], [-2.462, -6.276, -6.192], [-2.573, -3.796, -6.192], [-0.002, -3.777, -6.118], [-1.26, -8.812, -5.382], [1.274, -6.285, -5.37], [-1.271, -1.271, -5.372], [-1.229, -6.288, -5.333], [-3.808, -3.783, -5.337], [-3.757, -6.286, -5.298], [-1.28, -3.784, -5.297], [1.259, -7.556, -4.472], [-3.787, -2.516, -4.463], [-1.248, -7.556, -4.461], [1.272, -5.036, -4.446], [-1.272, -2.518, -4.445], [-3.778, -5.032, -4.433], [-1.257, -5.038, -4.431], [-2.518, -5.036, -3.561], [-2.518, -2.518, -3.561], [0.0, -7.553, -3.561], [0.0, -5.036, -3.561], [0.0, -2.518, -3.561], [0.0, 0.0, -3.561], [-2.518, -7.553, -3.561], [-2.518, -3.777, -2.67], [-2.518, -1.259, -2.67], [0.0, -6.294, -2.67], [0.0, -3.777, -2.67], [0.0, -1.259, -2.67], [-2.518, -8.812, -2.67], [-2.518, -6.294, -2.67], [-1.259, -6.294, -1.78], [-1.259, -3.777, -1.78], [-1.259, -1.259, -1.78], [1.259, -6.294, -1.78], [1.259, -3.777, -1.78], [-3.777, -3.777, -1.78], [-1.259, -8.812, -1.78], [-1.259, -5.036, -0.89], [-1.259, -2.518, -0.89], [1.259, -7.553, -0.89], [1.259, -5.036, -0.89], [-3.777, -5.036, -0.89], [-3.777, -2.518, -0.89], [-1.259, -7.553, -0.89], [0.0, -7.553, 0.0], [0.0, -5.036, 0.0], [0.0, -2.518, 0.0], [0.0, 0.0, 0.0], [-2.518, -7.553, 0.0], [-2.518, -5.036, 0.0], [-2.518, -2.518, 0.0], [0.0, -6.294, 0.89], [0.0, -3.777, 0.89], [0.0, -1.259, 0.89], [-2.518, -8.812, 0.89], [-2.518, -6.294, 0.89], [-2.518, -3.777, 0.89], [-2.518, -1.259, 0.89], [-1.259, -1.259, 1.78], [1.259, -6.294, 1.78], [1.259, -3.777, 1.78], [-3.777, -3.777, 1.78], [-1.259, -8.812, 1.78], [-1.259, -6.294, 1.78], [-1.259, -3.777, 1.78], [1.259, -7.553, 2.67], [1.259, -5.036, 2.67], [-3.777, -5.036, 2.67], [-3.777, -2.518, 2.67], [-1.259, -7.553, 2.67], [-1.259, -5.036, 2.67], [-1.259, -2.518, 2.67], [0.0, -2.518, 3.561], [0.0, 0.0, 3.561], [-2.518, -7.553, 3.561], [-2.518, -5.036, 3.561], [-2.518, -2.518, 3.561], [0.0, -7.553, 3.561], [0.0, -5.036, 3.561], [-0.019, -8.816, 4.416], [0.017, -1.254, 4.415], [-2.545, -8.817, 4.448], [-2.493, -3.773, 4.446], [0.012, -3.769, 4.478], [-0.007, -6.302, 4.479], [-2.518, -6.294, 4.485], [-1.261, -1.257, 5.234], [-3.723, -3.763, 5.308], [-1.314, -8.829, 5.308], [1.241, -6.315, 5.381], [-1.239, -3.754, 5.37], [-3.772, -6.282, 5.399], [-1.261, -6.305, 5.393], [-1.249, -2.412, 6.184], [1.247, -7.657, 6.194], [-3.776, -2.521, 6.202], [-3.765, -4.958, 6.262], [-1.275, -7.636, 6.261], [1.247, -5.053, 6.311], [-1.243, -5.008, 6.298], [-0.01, -2.131, 7.054], [-0.004, -0.376, 7.039], [-2.508, -2.152, 7.035], [-0.002, -7.934, 7.057], [-2.512, -4.911, 7.169], [-2.526, -7.686, 7.187], [0.003, -5.014, 7.2], [-2.418, -6.287, 8.375], [-2.357, -3.413, 8.384], [0.02, -6.514, 8.413], [-2.658, -9.196, 8.387], [-0.135, -3.424, 8.495], [-1.082, -1.53, 10.403], [-3.633, -2.436, 10.704], [-0.093, -5.246, 10.808], [-2.475, -6.468, 10.685], [-0.5, -2.829, 12.027], [-3.365, -4.947, 11.958], [-2.077, -8.584, 12.718], [0.838, -6.727, 12.712], [-1.262, -1.545, 14.354], [-3.836, -2.303, 14.338], [-2.48, -6.214, 14.328], [0.106, -5.453, 14.352], [0.837, -6.742, 15.979], [-2.076, -8.583, 15.987], [-3.382, -4.995, 16.681], [-0.524, -2.874, 16.632]]}}, {"contact_face": "(10-11)", "contact_strains_percent": [6.4, -0.4], "area_angstrom2": 31.7, "formula": "C90In6P18", "electron_barrier_eV": 4.63, "hole_barrier_eV": 0.67, "interface_energy_J_per_m2": 3.17, "k_mesh": [6, 6, 1], "largest_force_eV_per_angstrom": 0.135, "relaxation_settled": true, "thickest_mixed_layer_angstrom": 0.0, "contact_atoms": 24, "contact_atoms_over_3.6_angstrom_from_the_semiconductors": 16, "structure_from_the_learned_potential": {"lattice_angstrom": [[2.518, 5.035, 0.0], [-5.035, 2.518, 0.0], [-0.509, 0.062, 32.238]], "species": ["P", "P", "In", "P", "P", "In", "P", "P", "C", "C", "C", "C", "C", "C", "C", "C", "C", "C", "C", "C", "C", "C", "C", "C", "C", "C", "C", "C", "C", "C", "C", "C", "C", "C", "C", "C", "C", "C", "C", "C", "C", "C", "C", "C", "C", "C", "C", "C", "C", "C", "C", "C", "C", "C", "C", "C", "C", "C", "C", "C", "C", "C", "C", "C", "C", "C", "C", "C", "C", "C", "C", "C", "C", "C", "C", "C", "C", "C", "C", "C", "C", "C", "C", "C", "C", "C", "C", "C", "C", "C", "C", "C", "C", "C", "C", "C", "C", "C", "P", "P", "In", "P", "P", "In", "P", "P", "In", "P", "P", "P", "P", "P", "P", "In"], "cartesian_positions_angstrom": [[-0.058, 6.03, -11.915], [0.647, 2.104, -11.77], [-2.66, 6.862, -11.662], [-1.445, 2.857, -11.5], [-0.003, 5.14, -8.874], [-1.636, 2.622, -8.897], [2.12, 4.628, -8.794], [-3.375, 5.044, -8.357], [0.106, 2.529, -7.234], [-0.483, 5.048, -7.088], [-4.586, 2.5, -7.07], [-2.949, 2.54, -7.032], [-2.167, 5.03, -6.982], [0.058, 1.283, -6.32], [-0.043, 3.761, -6.316], [-0.106, 6.305, -6.248], [-2.423, 6.303, -6.183], [-2.529, 3.764, -6.185], [-1.267, 1.246, -5.432], [1.261, 3.809, -5.394], [-1.258, 3.702, -5.33], [-3.778, 3.831, -5.309], [-1.254, 6.296, -5.243], [1.258, 5.044, -4.493], [-1.255, 2.489, -4.466], [1.252, 2.546, -4.455], [-1.255, 5.015, -4.425], [-3.776, 2.533, -4.418], [0.0, 5.036, -3.561], [-2.518, 2.518, -3.561], [-2.518, 5.036, -3.561], [0.0, 0.0, -3.561], [0.0, 2.518, -3.561], [0.0, 6.294, -2.67], [-2.518, 3.777, -2.67], [-2.518, 6.294, -2.67], [0.0, 1.259, -2.67], [0.0, 3.777, -2.67], [1.259, 3.777, -1.78], [-1.259, 1.259, -1.78], [-1.259, 3.777, -1.78], [-1.259, 6.294, -1.78], [-3.777, 3.777, -1.78], [1.259, 5.036, -0.89], [-1.259, 2.518, -0.89], [-1.259, 5.036, -0.89], [-3.777, 2.518, -0.89], [1.259, 2.518, -0.89], [-2.518, 5.036, 0.0], [0.0, 0.0, 0.0], [0.0, 2.518, 0.0], [0.0, 5.036, 0.0], [-2.518, 2.518, 0.0], [-2.518, 6.294, 0.89], [0.0, 1.259, 0.89], [0.0, 3.777, 0.89], [-2.518, 1.259, 0.89], [-2.518, 3.777, 0.89], [-1.259, 3.777, 1.78], [-1.259, 6.294, 1.78], [-3.777, 3.777, 1.78], [1.259, 3.777, 1.78], [-1.259, 1.259, 1.78], [-1.259, 5.036, 2.67], [-3.777, 2.518, 2.67], [1.259, 2.518, 2.67], [1.259, 5.036, 2.67], [-1.259, 2.518, 2.67], [0.0, 2.518, 3.561], [0.0, 5.036, 3.561], [-2.518, 2.518, 3.561], [-2.518, 5.036, 3.561], [0.0, 0.0, 3.561], [-0.004, 1.26, 4.442], [-2.515, 6.294, 4.448], [-2.516, 1.26, 4.45], [-2.511, 3.766, 4.451], [-0.005, 3.784, 4.455], [-3.777, 3.759, 5.302], [1.253, 3.801, 5.315], [-1.247, 6.266, 5.345], [-1.264, 1.291, 5.352], [-1.258, 3.772, 5.385], [1.255, 2.516, 6.123], [-3.774, 2.465, 6.201], [1.259, 5.113, 6.217], [-1.264, 5.004, 6.286], [-1.247, 2.532, 6.322], [-2.617, 5.031, 7.066], [-5.026, 2.536, 7.075], [0.113, 2.508, 7.137], [0.045, 5.052, 7.204], [-2.572, 2.498, 7.215], [-2.866, 6.301, 7.87], [0.435, 1.24, 7.926], [-2.966, 3.804, 7.955], [0.485, 3.767, 7.977], [-0.104, 6.282, 8.123], [-1.656, 6.288, 9.243], [-2.116, 4.19, 9.679], [-0.891, 1.153, 9.783], [0.006, 3.669, 9.762], [-1.061, 0.914, 12.388], [-2.376, 4.47, 12.534], [-0.636, 6.71, 12.646], [0.061, 2.78, 12.795], [1.68, 5.054, 15.235], [-2.061, 3.633, 15.212], [-3.207, 1.758, 14.86], [0.01, 2.831, 14.984], [0.195, 2.081, 18.254], [-3.026, 1.007, 18.131], [-0.954, 0.21, 17.902], [-2.182, 3.818, 17.876]]}, "structure_relaxed_in_r2scan": {"lattice_angstrom": [[2.518, 5.035, 0.0], [-5.035, 2.518, 0.0], [-0.567, 0.245, 31.965]], "species": ["P", "P", "In", "P", "P", "In", "P", "P", "C", "C", "C", "C", "C", "C", "C", "C", "C", "C", "C", "C", "C", "C", "C", "C", "C", "C", "C", "C", "C", "C", "C", "C", "C", "C", "C", "C", "C", "C", "C", "C", "C", "C", "C", "C", "C", "C", "C", "C", "C", "C", "C", "C", "C", "C", "C", "C", "C", "C", "C", "C", "C", "C", "C", "C", "C", "C", "C", "C", "C", "C", "C", "C", "C", "C", "C", "C", "C", "C", "C", "C", "C", "C", "C", "C", "C", "C", "C", "C", "C", "C", "C", "C", "C", "C", "C", "C", "C", "C", "P", "P", "In", "P", "P", "In", "P", "P", "In", "P", "P", "P", "P", "P", "P", "In"], "cartesian_positions_angstrom": [[-0.01, 5.988, -11.8], [0.757, 2.084, -11.716], [-2.567, 6.861, -11.51], [-1.364, 2.82, -11.474], [-0.019, 5.144, -8.884], [-1.596, 2.614, -8.828], [2.093, 4.584, -8.785], [-3.386, 5.018, -8.348], [0.096, 2.524, -7.228], [-0.474, 5.045, -7.083], [-4.596, 2.498, -7.075], [-2.942, 2.535, -7.05], [-2.164, 5.024, -6.976], [0.051, 1.274, -6.32], [-0.041, 3.763, -6.306], [-0.104, 6.302, -6.243], [-2.427, 6.304, -6.19], [-2.529, 3.759, -6.185], [-1.267, 1.244, -5.43], [1.263, 3.805, -5.4], [-1.26, 3.704, -5.327], [-3.777, 3.828, -5.313], [-1.253, 6.299, -5.244], [1.258, 5.039, -4.493], [-1.255, 2.487, -4.464], [1.25, 2.545, -4.457], [-1.256, 5.014, -4.427], [-3.776, 2.536, -4.42], [0.0, 5.036, -3.561], [-2.518, 2.518, -3.561], [-2.518, 5.036, -3.561], [0.0, 0.0, -3.561], [0.0, 2.518, -3.561], [0.0, 6.294, -2.67], [-2.518, 3.777, -2.67], [-2.518, 6.294, -2.67], [0.0, 1.259, -2.67], [0.0, 3.777, -2.67], [1.259, 3.777, -1.78], [-1.259, 1.259, -1.78], [-1.259, 3.777, -1.78], [-1.259, 6.294, -1.78], [-3.777, 3.777, -1.78], [1.259, 5.036, -0.89], [-1.259, 2.518, -0.89], [-1.259, 5.036, -0.89], [-3.777, 2.518, -0.89], [1.259, 2.518, -0.89], [-2.518, 5.036, 0.0], [0.0, 0.0, 0.0], [0.0, 2.518, 0.0], [0.0, 5.036, 0.0], [-2.518, 2.518, 0.0], [-2.518, 6.294, 0.89], [0.0, 1.259, 0.89], [0.0, 3.777, 0.89], [-2.518, 1.259, 0.89], [-2.518, 3.777, 0.89], [-1.259, 3.777, 1.78], [-1.259, 6.294, 1.78], [-3.777, 3.777, 1.78], [1.259, 3.777, 1.78], [-1.259, 1.259, 1.78], [-1.259, 5.036, 2.67], [-3.777, 2.518, 2.67], [1.259, 2.518, 2.67], [1.259, 5.036, 2.67], [-1.259, 2.518, 2.67], [0.0, 2.518, 3.561], [0.0, 5.036, 3.561], [-2.518, 2.518, 3.561], [-2.518, 5.036, 3.561], [0.0, 0.0, 3.561], [-0.005, 1.26, 4.443], [-2.514, 6.294, 4.446], [-2.517, 1.26, 4.454], [-2.512, 3.766, 4.453], [-0.008, 3.782, 4.455], [-3.778, 3.758, 5.307], [1.256, 3.798, 5.314], [-1.25, 6.268, 5.348], [-1.263, 1.286, 5.354], [-1.259, 3.769, 5.386], [1.255, 2.514, 6.133], [-3.777, 2.468, 6.204], [1.26, 5.104, 6.218], [-1.262, 5.005, 6.288], [-1.249, 2.527, 6.321], [-2.606, 5.026, 7.078], [-5.024, 2.532, 7.075], [0.105, 2.506, 7.133], [0.04, 5.049, 7.196], [-2.568, 2.501, 7.212], [-2.872, 6.304, 7.868], [0.424, 1.237, 7.94], [-2.957, 3.798, 7.964], [0.475, 3.765, 7.97], [-0.096, 6.286, 8.12], [-1.651, 6.312, 9.241], [-2.093, 4.225, 9.675], [-0.919, 1.159, 9.72], [0.019, 3.664, 9.771], [-1.123, 0.913, 12.368], [-2.44, 4.425, 12.412], [-0.723, 6.685, 12.619], [0.039, 2.779, 12.704], [1.675, 5.044, 15.123], [-2.09, 3.633, 15.101], [-3.267, 1.746, 14.814], [0.005, 2.863, 14.887], [0.221, 2.222, 18.053], [-3.053, 1.104, 17.981], [-0.957, 0.335, 17.768], [-2.201, 3.954, 17.746]]}}, {"contact_face": "(02-21)", "contact_strains_percent": [0.9, -4.9], "area_angstrom2": 50.7, "formula": "C136In8P26", "electron_barrier_eV": 3.56, "hole_barrier_eV": 1.74, "interface_energy_J_per_m2": 3.55, "rough_electron_barriers_at_the_semiconductors_upper_and_lower_faces_from_the_field_in_its_middle_eV": [3.85, 3.26], "k_mesh": [4, 4, 1], "largest_force_eV_per_angstrom": 0.252, "relaxation_settled": true, "thickest_mixed_layer_angstrom": 0.0, "contact_atoms": 34, "contact_atoms_over_3.6_angstrom_from_the_semiconductors": 21, "structure_from_the_learned_potential": {"lattice_angstrom": [[-5.035, 5.035, 0.0], [-2.518, -7.553, 0.0], [1.626, -0.83, 29.473]], "species": ["P", "In", "P", "P", "In", "P", "P", "P", "P", "P", "C", "C", "C", "C", "C", "C", "C", "C", "C", "C", "C", "C", "C", "C", "C", "C", "C", "C", "C", "C", "C", "C", "C", "C", "C", "C", "C", "C", "C", "C", "C", "C", "C", "C", "C", "C", "C", "C", "C", "C", "C", "C", "C", "C", "C", "C", "C", "C", "C", "C", "C", "C", "C", "C", "C", "C", "C", "C", "C", "C", "C", "C", "C", "C", "C", "C", "C", "C", "C", "C", "C", "C", "C", "C", "C", "C", "C", "C", "C", "C", "C", "C", "C", "C", "C", "C", "C", "C", "C", "C", "C", "C", "C", "C", "C", "C", "C", "C", "C", "C", "C", "C", "C", "C", "C", "C", "C", "C", "C", "C", "C", "C", "C", "C", "C", "C", "C", "C", "C", "C", "C", "C", "C", "C", "C", "C", "C", "C", "C", "C", "C", "C", "C", "C", "C", "C", "P", "P", "P", "P", "In", "In", "P", "P", "In", "P", "P", "P", "P", "P", "In", "P", "P", "In", "P", "P", "P", "P", "In", "P"], "cartesian_positions_angstrom": [[-5.019, -1.412, -11.113], [-2.561, -3.814, -10.922], [-1.131, 0.297, -10.581], [-4.137, 2.659, -10.369], [-5.889, -2.591, -8.956], [-2.365, -2.138, -8.787], [-5.385, 2.13, -8.678], [-4.053, -5.141, -8.397], [-1.604, 0.109, -8.372], [-5.957, 0.043, -8.341], [-0.084, -0.009, -7.269], [-2.538, -5.0, -7.208], [-4.57, 2.483, -7.072], [-4.617, -2.529, -7.044], [-2.982, -2.499, -7.059], [-2.923, 0.024, -7.035], [-2.824, 2.509, -7.028], [-4.655, -0.005, -7.001], [-2.52, -6.301, -6.349], [-4.996, 3.791, -6.339], [-2.568, -3.773, -6.28], [-5.028, -3.769, -6.214], [-4.941, -1.278, -6.202], [-2.623, -1.25, -6.212], [-4.925, 1.261, -6.185], [-2.612, 1.264, -6.174], [-6.289, -1.257, -5.404], [-1.253, -3.752, -5.4], [-1.264, -1.283, -5.418], [-1.269, 1.249, -5.382], [-6.293, -3.706, -5.341], [-3.782, -3.832, -5.315], [-3.776, -1.262, -5.237], [-3.774, 1.268, -5.225], [-6.295, 0.009, -4.493], [-1.253, -0.013, -4.491], [-1.262, -2.512, -4.484], [-6.298, -2.491, -4.461], [-3.774, -5.058, -4.449], [-3.778, 2.546, -4.425], [-3.775, -2.538, -4.417], [-3.778, -0.0, -4.386], [-2.518, -5.036, -3.561], [-2.518, -2.518, -3.561], [-2.518, 0.0, -3.561], [-5.036, -2.518, -3.561], [-5.036, 0.0, -3.561], [-5.036, 2.518, -3.561], [-2.518, -7.553, -3.561], [-5.036, -5.036, -3.561], [-2.518, -3.777, -2.67], [-2.518, -1.259, -2.67], [-2.518, 1.259, -2.67], [-5.036, -1.259, -2.67], [-5.036, 1.259, -2.67], [-5.036, 3.777, -2.67], [-2.518, -6.294, -2.67], [-5.036, -3.777, -2.67], [-6.294, -1.259, -1.78], [-6.294, 1.259, -1.78], [-1.259, -1.259, -1.78], [-3.777, -3.777, -1.78], [-3.777, -1.259, -1.78], [-3.777, 1.259, -1.78], [-6.294, -3.777, -1.78], [-1.259, 1.259, -1.78], [-6.294, 0.0, -0.89], [-1.259, -2.518, -0.89], [-1.259, 0.0, -0.89], [-3.777, -2.518, -0.89], [-3.777, 0.0, -0.89], [-3.777, 2.518, -0.89], [-6.294, -2.518, -0.89], [-3.777, -5.036, -0.89], [-5.036, -2.518, 0.0], [-5.036, 0.0, 0.0], [-5.036, 2.518, 0.0], [-2.518, -5.036, 0.0], [-2.518, -2.518, 0.0], [-2.518, 0.0, 0.0], [-5.036, -5.036, 0.0], [-2.518, -7.553, 0.0], [-5.036, -1.259, 0.89], [-5.036, 1.259, 0.89], [-5.036, 3.777, 0.89], [-2.518, -3.777, 0.89], [-2.518, -1.259, 0.89], [-2.518, 1.259, 0.89], [-5.036, -3.777, 0.89], [-2.518, -6.294, 0.89], [-3.777, -3.777, 1.78], [-3.777, -1.259, 1.78], [-3.777, 1.259, 1.78], [-6.294, -1.259, 1.78], [-6.294, 1.259, 1.78], [-1.259, -1.259, 1.78], [-1.259, 1.259, 1.78], [-6.294, -3.777, 1.78], [-3.777, -2.518, 2.67], [-3.777, 0.0, 2.67], [-3.777, 2.518, 2.67], [-6.294, 0.0, 2.67], [-1.259, -2.518, 2.67], [-1.259, 0.0, 2.67], [-3.777, -5.036, 2.67], [-6.294, -2.518, 2.67], [-2.518, -5.036, 3.561], [-2.518, -2.518, 3.561], [-2.518, 0.0, 3.561], [-5.036, -2.518, 3.561], [-5.036, 0.0, 3.561], [-5.036, 2.518, 3.561], [-2.518, -7.553, 3.561], [-5.036, -5.036, 3.561], [-5.034, -3.777, 4.392], [-2.5, -3.781, 4.423], [-5.053, 3.781, 4.421], [-2.548, -1.26, 4.452], [-5.013, 1.26, 4.45], [-5.051, -1.26, 4.49], [-2.506, 1.26, 4.491], [-2.519, -6.294, 4.501], [-3.769, -3.79, 5.244], [-6.301, -3.766, 5.238], [-1.317, -1.261, 5.318], [-6.238, 1.265, 5.324], [-3.797, -1.273, 5.379], [-3.764, 1.272, 5.374], [-6.315, -1.258, 5.43], [-3.759, -6.295, 5.429], [-3.773, 2.626, 6.172], [-3.776, -2.626, 6.174], [-1.268, -2.514, 6.202], [-3.753, -4.935, 6.247], [-6.319, -2.622, 6.237], [-3.771, 0.002, 6.3], [-1.267, -0.072, 6.316], [-6.283, 0.073, 6.318], [-5.029, 2.865, 7.028], [-5.027, -2.901, 7.019], [-5.045, -4.665, 7.034], [-2.531, -2.861, 7.048], [-2.515, -4.597, 7.115], [-5.035, 4.601, 7.114], [-2.545, -0.034, 7.211], [-5.001, 0.032, 7.21], [-4.902, -1.582, 8.354], [-2.666, 1.575, 8.385], [-4.897, 1.578, 8.42], [-2.66, -1.562, 8.428], [-2.502, -6.299, 8.809], [-5.538, -4.106, 10.81], [-2.813, -6.564, 11.37], [-4.143, -0.032, 10.933], [-2.172, -0.695, 12.516], [-6.071, -2.069, 12.532], [-3.468, -4.764, 12.438], [-4.576, 1.569, 12.174], [-2.055, 1.655, 14.01], [-4.746, 4.364, 14.064], [-6.055, 0.33, 13.99], [-3.409, -2.058, 14.46], [-2.869, -6.532, 15.294], [-5.353, -3.979, 15.637], [-1.682, -2.73, 15.616], [-4.06, -0.358, 15.686], [-5.129, -1.607, 17.174], [-2.877, -3.902, 17.063], [-1.686, -0.27, 17.292], [-4.189, 2.583, 17.908]]}, "structure_relaxed_in_r2scan": {"lattice_angstrom": [[-5.035, 5.035, 0.0], [-2.518, -7.553, 0.0], [1.621, -0.796, 29.514]], "species": ["P", "In", "P", "P", "In", "P", "P", "P", "P", "P", "C", "C", "C", "C", "C", "C", "C", "C", "C", "C", "C", "C", "C", "C", "C", "C", "C", "C", "C", "C", "C", "C", "C", "C", "C", "C", "C", "C", "C", "C", "C", "C", "C", "C", "C", "C", "C", "C", "C", "C", "C", "C", "C", "C", "C", "C", "C", "C", "C", "C", "C", "C", "C", "C", "C", "C", "C", "C", "C", "C", "C", "C", "C", "C", "C", "C", "C", "C", "C", "C", "C", "C", "C", "C", "C", "C", "C", "C", "C", "C", "C", "C", "C", "C", "C", "C", "C", "C", "C", "C", "C", "C", "C", "C", "C", "C", "C", "C", "C", "C", "C", "C", "C", "C", "C", "C", "C", "C", "C", "C", "C", "C", "C", "C", "C", "C", "C", "C", "C", "C", "C", "C", "C", "C", "C", "C", "C", "C", "C", "C", "C", "C", "C", "C", "C", "C", "P", "P", "P", "P", "In", "In", "P", "P", "In", "P", "P", "P", "P", "P", "In", "P", "P", "In", "P", "P", "P", "P", "In", "P"], "cartesian_positions_angstrom": [[-5.023, -1.486, -11.139], [-2.636, -4.022, -10.837], [-1.186, 0.274, -10.62], [-4.141, 2.642, -10.393], [-5.899, -2.603, -8.944], [-2.353, -2.141, -8.788], [-5.377, 2.135, -8.694], [-4.059, -5.148, -8.416], [-1.613, 0.056, -8.398], [-5.964, 0.046, -8.38], [-0.072, -0.015, -7.267], [-2.536, -5.012, -7.206], [-4.568, 2.495, -7.082], [-4.615, -2.522, -7.065], [-2.968, -2.503, -7.064], [-2.933, 0.022, -7.029], [-2.834, 2.513, -7.021], [-4.658, -0.003, -7.012], [-2.523, -6.308, -6.35], [-4.996, 3.792, -6.332], [-2.564, -3.782, -6.288], [-5.021, -3.767, -6.219], [-4.94, -1.27, -6.211], [-2.622, -1.254, -6.214], [-4.923, 1.262, -6.199], [-2.611, 1.259, -6.181], [-6.283, -1.263, -5.408], [-1.248, -3.758, -5.411], [-1.268, -1.283, -5.416], [-1.27, 1.248, -5.388], [-6.288, -3.712, -5.346], [-3.778, -3.831, -5.318], [-3.778, -1.262, -5.241], [-3.775, 1.269, -5.228], [-6.294, 0.005, -4.498], [-1.254, -0.011, -4.492], [-1.26, -2.522, -4.487], [-6.298, -2.496, -4.462], [-3.774, -5.06, -4.452], [-3.778, 2.545, -4.425], [-3.776, -2.537, -4.423], [-3.778, 0.001, -4.39], [-2.518, -5.036, -3.561], [-2.518, -2.518, -3.561], [-2.518, 0.0, -3.561], [-5.036, -2.518, -3.561], [-5.036, 0.0, -3.561], [-5.036, 2.518, -3.561], [-2.518, -7.553, -3.561], [-5.036, -5.036, -3.561], [-2.518, -3.777, -2.67], [-2.518, -1.259, -2.67], [-2.518, 1.259, -2.67], [-5.036, -1.259, -2.67], [-5.036, 1.259, -2.67], [-5.036, 3.777, -2.67], [-2.518, -6.294, -2.67], [-5.036, -3.777, -2.67], [-6.294, -1.259, -1.78], [-6.294, 1.259, -1.78], [-1.259, -1.259, -1.78], [-3.777, -3.777, -1.78], [-3.777, -1.259, -1.78], [-3.777, 1.259, -1.78], [-6.294, -3.777, -1.78], [-1.259, 1.259, -1.78], [-6.294, 0.0, -0.89], [-1.259, -2.518, -0.89], [-1.259, 0.0, -0.89], [-3.777, -2.518, -0.89], [-3.777, 0.0, -0.89], [-3.777, 2.518, -0.89], [-6.294, -2.518, -0.89], [-3.777, -5.036, -0.89], [-5.036, -2.518, 0.0], [-5.036, 0.0, 0.0], [-5.036, 2.518, 0.0], [-2.518, -5.036, 0.0], [-2.518, -2.518, 0.0], [-2.518, 0.0, 0.0], [-5.036, -5.036, 0.0], [-2.518, -7.553, 0.0], [-5.036, -1.259, 0.89], [-5.036, 1.259, 0.89], [-5.036, 3.777, 0.89], [-2.518, -3.777, 0.89], [-2.518, -1.259, 0.89], [-2.518, 1.259, 0.89], [-5.036, -3.777, 0.89], [-2.518, -6.294, 0.89], [-3.777, -3.777, 1.78], [-3.777, -1.259, 1.78], [-3.777, 1.259, 1.78], [-6.294, -1.259, 1.78], [-6.294, 1.259, 1.78], [-1.259, -1.259, 1.78], [-1.259, 1.259, 1.78], [-6.294, -3.777, 1.78], [-3.777, -2.518, 2.67], [-3.777, 0.0, 2.67], [-3.777, 2.518, 2.67], [-6.294, 0.0, 2.67], [-1.259, -2.518, 2.67], [-1.259, 0.0, 2.67], [-3.777, -5.036, 2.67], [-6.294, -2.518, 2.67], [-2.518, -5.036, 3.561], [-2.518, -2.518, 3.561], [-2.518, 0.0, 3.561], [-5.036, -2.518, 3.561], [-5.036, 0.0, 3.561], [-5.036, 2.518, 3.561], [-2.518, -7.553, 3.561], [-5.036, -5.036, 3.561], [-5.036, -3.776, 4.394], [-2.493, -3.782, 4.425], [-5.06, 3.781, 4.426], [-2.537, -1.26, 4.449], [-5.013, 1.261, 4.452], [-5.053, -1.261, 4.488], [-2.502, 1.262, 4.489], [-2.519, -6.294, 4.499], [-3.768, -3.786, 5.24], [-6.302, -3.764, 5.24], [-1.316, -1.264, 5.331], [-6.238, 1.263, 5.331], [-3.789, -1.275, 5.366], [-3.761, 1.276, 5.372], [-6.316, -1.263, 5.427], [-3.758, -6.29, 5.43], [-3.774, 2.623, 6.176], [-3.782, -2.619, 6.174], [-1.256, -2.517, 6.213], [-3.765, -4.934, 6.243], [-6.307, -2.617, 6.24], [-3.777, -0.001, 6.288], [-1.263, -0.063, 6.314], [-6.29, 0.063, 6.312], [-5.019, 2.861, 7.04], [-5.023, -2.879, 7.034], [-5.048, -4.656, 7.035], [-2.534, -2.857, 7.038], [-2.525, -4.613, 7.132], [-5.03, 4.612, 7.131], [-2.545, -0.026, 7.184], [-5.009, 0.024, 7.183], [-4.902, -1.552, 8.365], [-2.684, 1.592, 8.393], [-4.906, 1.562, 8.427], [-2.664, -1.554, 8.424], [-2.5, -6.298, 8.804], [-5.613, -4.126, 10.881], [-2.808, -6.542, 11.358], [-4.188, -0.062, 10.946], [-2.171, -0.727, 12.498], [-6.075, -2.058, 12.55], [-3.488, -4.748, 12.428], [-4.679, 1.592, 12.112], [-2.043, 1.675, 14.045], [-4.777, 4.366, 14.106], [-6.026, 0.326, 13.997], [-3.378, -2.09, 14.476], [-2.869, -6.529, 15.316], [-5.379, -3.982, 15.658], [-1.685, -2.779, 15.675], [-4.035, -0.366, 15.673], [-5.097, -1.617, 17.156], [-2.865, -3.977, 17.123], [-1.689, -0.294, 17.255], [-4.213, 2.576, 17.903]]}}], "notes_on_the_results": {"notes": ["the search could add or remove atoms at the chemical potentials given, as if from a reservoir, and the interface energy includes what that gained; had the two crystals been their only source, with pure elements left over, the same cells would give 3.39 J/m², or less if those elements reacted in turn"]}, "run_times": ["structure search with the learned potential PET-MAD, 4 runs (114 to 213 atoms): 777 to 1,716 s each on 16 vCPUs (AMD EPYC).", "r²SCAN relaxation in our DFT code, 3 runs (114 to 170 atoms): 87 to 204 s each on 16 vCPUs (AMD EPYC, Intel Xeon).", "r²SCAN single point in our DFT code (156 atoms): 135 s on 16 vCPUs (AMD EPYC).", "r²SCAN single point in our DFT code, 2 runs (114 to 170 atoms): 64 to 74 s each on 16 vCPUs (AMD EPYC)."]}